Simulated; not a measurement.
{"formula": "Ca6AlCr3Si6O24", "space_group": "C2/c", "property": "magnetic ground state among collinear orders", "method": {"name": "r²SCAN+U (U = 1 eV on Cr)", "program": "dft", "known_error": "On oxides and halides with a U in our tests, it told rightly whether a magnet has a net moment or is an antiferromagnet in 158 of 184, missed measured ordered moments by 0.3 μB on average, and gave an order to 10 of 11 that really have none. Its competing phases and elements may have used any of our builds. Put on one zero, their energies agreed within 0.13 meV per atom in nine of ten, but about one magnetic run in fifty ended in another state."}, "notes": ["The moments are spins alone, and a site's is that within a sphere whose radius is about 0.4 of its atom's shortest bond.", "A label such as Cr1 counts that element's sites, in the structure's order.", "In our tests on oxides, the gap in r²SCAN with a U missed measured ones by 0.5 eV on average, and was about as often too wide as too narrow."], "caution": "Some of these results are doubtful; see the notes after them.", "structure": {"cell": {"a": 16.889, "b": 11.967, "c": 11.966, "beta": 134.87}, "sites": [["Ca", "4e", 0, 0.1235, 0.25], ["Ca", "4e", 0, 0.624, 0.25], ["Ca", "8f", 0.1237, 0.25, 0.624], ["Ca", "8f", 0.2498, 0.0006, 0.1261], ["Al", "4c", 0.25, 0.25, 0], ["Cr", "4a", 0, 0, 0], ["Cr", "4b", 0, 0.5, 0], ["Cr", "4d", 0.25, 0.25, 0.5], ["Si", "4e", 0, 0.3742, 0.25], ["Si", "4e", 0, 0.8719, 0.25], ["Si", "8f", 0.127, 0.2498, 0.1248], ["Si", "8f", 0.2504, 0.4974, 0.1234], ["O", "8f", 0.0401, 0.3454, 0.991], ["O", "8f", 0.0412, 0.1543, 0.0881], ["O", "8f", 0.0472, 0.0414, 0.8928], ["O", "8f", 0.0489, 0.4603, 0.2033], ["O", "8f", 0.0952, 0.2884, 0.3936], ["O", "8f", 0.0987, 0.2134, 0.8043], ["O", "8f", 0.1542, 0.0492, 0.6943], ["O", "8f", 0.1547, 0.4533, 0.6135], ["O", "8f", 0.2023, 0.0942, 0.4147], ["O", "8f", 0.2052, 0.4001, 0.9924], ["O", "8f", 0.2116, 0.2972, 0.3062], ["O", "8f", 0.2135, 0.2046, 0.1139]], "relaxed_in": "r²SCAN+U (U = 1 eV on Cr)", "starting_structure": "a calculated one from the Materials Project"}, "values": {"magnetic_order": "ferrimagnetic", "kind_of_order_is_decided_in_this_method": true, "net_moment_μB_per_formula_unit": 3.0, "magnetisation_T": 0.082, "site_moments_μB": {"Cr1": 2.45, "Cr2": 2.45, "Cr3": -2.45}, "list_of_orders": [{"order": "the ground state's order (spins opposed in all of the Cr1–Cr3 pairs at 5.18 Å, all of the Cr2–Cr3 pairs at 5.18 Å and none of the Cr1–Cr1 pairs at 5.98 Å)", "energy_meV_per_magnetic_atom": -0.7}, {"order": "spins opposed in half of the Cr1–Cr3 pairs at 5.18 Å, half of the Cr2–Cr3 pairs at 5.18 Å and none of the Cr1–Cr1 pairs at 5.98 Å", "energy_meV_per_magnetic_atom": -0.2}, {"order": "spins opposed in 3/4 of the Cr1–Cr3 pairs at 5.18 Å, 3/4 of the Cr2–Cr3 pairs at 5.18 Å and half of the Cr1–Cr1 pairs at 5.98 Å", "energy_meV_per_magnetic_atom": -0.1}, {"order": "parallel spins", "energy_meV_per_magnetic_atom": 0}]}, "ground_state": {"method": "r²SCAN+U", "program": "dft", "energy_above_hull_meV_per_atom": 1}, "notes_on_the_results": {"notes": ["By their coarse meshes of k-points, the list's energies can be several meV off.", "The lowest orders that were compared lie within 1 meV per magnetic atom of each other, so in this method the crystal would order only below about 10 K, if at all, unless other pairs of spins couple more strongly.", "Spins are opposed in all of the Cr1–Cr3 pairs at 5.18 Å and in all of the Cr2–Cr3 pairs at 5.18 Å.", "This is the lowest state found from 37 collinear starts. The list's distances and energies, per Cr, are from rougher runs with fewer k-points, on the structure relaxed from parallel spins. With the full k-points, and relaxed only where that promised a gain, this state lies 0.7 meV per Cr below parallel spins. Relaxing this order promised next to no gain, so its structure is the one to which the parallel start relaxed. The list leaves out further states, from 0.0 up."]}}